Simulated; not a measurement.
{"formula": "In5Sn2Bi", "space_group": "Pbam", "property": "band gap", "method": {"name": "HSE06, without phonons or spin–orbit coupling, but for the values that name the coupling", "program": "dft", "known_error": "In our tests HSE06 closed several narrow gaps, of up to 0.3 eV, and an optical one of 0.75 eV. A zero can also be false where the real crystal has a lower symmetry."}, "notes": ["The remaining notes are on the crystal's structure and ground state.", "r²SCAN puts grey tin, the reference for Sn, about 0.1 eV per atom too far below white tin, the metal (against the real difference in Mehl et al., arXiv:2010.07168). So a metal's formation energy can be about 0.1 eV too high for each Sn atom, as our fit to measured intermetallics also finds, with a wide scatter. That changes its energy above the hull only where elemental Sn is a competing phase."], "caution": "The crystal's structure or ground state is in some doubt; see the notes after the results.", "structure": {"cell": {"a": 7.338, "b": 14.038, "c": 4.511}, "sites": [["In", "2a", 0, 0, 0], ["In", "4g", -0.2015, 0.2934, 0], ["In", "4h", 0.3883, 0.8594, 0.5], ["Sn", "4h", 0.4879, 0.6469, 0.5], ["Bi", "2c", 0, 0.5, 0]], "relaxed_in": "r²SCAN", "starting_structure": "a calculated one from the Alexandria database"}, "values": {"band_gap_eV": 0.0, "band_gap_with_spin_orbit_eV": 0.0}, "ground_state": {"method": "r²SCAN", "program": "dft", "energy_above_hull_meV_per_atom": 86, "band_gap_eV": 0.0, "band_gap_with_spin_orbit_eV": 0.0, "magnetic_order": "none"}, "notes_on_the_results": {"notes": ["When HSE06 is made self-consistent with spin–orbit coupling, there is still no gap.", "The remaining notes are on the crystal's structure and ground state.", "The crystal's relaxation moved far from the starting structure."]}, "run_times": {"this_property": ["HSE06 single point with band energies (16 atoms, 30 k-points, bands at 9 k-points): 44 s on 32 vCPUs (Intel Xeon).", "r²SCAN+SOC single point with band energies (16 atoms, 64 k-points, with a search for the band edges over many further k-points): 18 s on 16 vCPUs (AMD EPYC).", "HSE06+SOC single point with band energies (16 atoms, 30 k-points, bands at 2 k-points): 23 min on 8 vCPUs (Intel Xeon).", "Together these used 3.5 vCPU-hours."]}}